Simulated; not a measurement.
{"formula": "LaHfPd2", "space_group": "R-3m", "property": "plasma frequency and Fermi velocity", "method": {"name": "r²SCAN", "program": "The DFT code and BoltzTraP2 26.3.1", "known_error": "In our tests on 28 metals, its plasma frequencies missed the measured ones by 13% in the median and were mostly too high, most of all in the magnets Fe and FeSn, at 1.7 and 2.6 times the measured."}, "notes": ["BoltzTraP2 interpolated the bands from 264 irreducible k-points. The sums over the Fermi surface are at 300 K, without spin–orbit coupling. The plasma frequency is Drude's, unscreened. All electrons are taken to have one mean free path λ, which isn't calculated. Correlations that make electrons heavier are left out."], "structure": {"cell": {"a": 4.591, "c": 15.106}, "sites": [["La", "3a", 0, 0, 0], ["Hf", "3b", 0, 0, 0.5], ["Pd", "6c", 0, 0, 0.2103]], "relaxed_in": "r²SCAN", "starting_structure": "a calculated one from the Alexandria database"}, "values": {"plasma_frequency_eV": 3.87, "rms_fermi_velocity_1e5_m_per_s": 4.18, "resistivity_times_mean_free_path_1e-16_ohm_m2": 14.5, "lowest_plasma_frequency_eV": 2.89, "highest_plasma_frequency_eV": 4.28, "resistivity_times_mean_free_path_along_best_axis_1e-16_ohm_m2": 12.2, "resistivity_times_mean_free_path_along_worst_axis_1e-16_ohm_m2": 23.1}, "ground_state": {"method": "r²SCAN", "program": "dft", "energy_above_hull_meV_per_atom": 112, "magnetic_order": "none"}, "notes_on_the_results": {"notes": ["The plasma frequency is 4.28 eV in the ab plane and 2.89 along c, with a root mean square of 3.87. On their own k-mesh, these sums have 0.76 states per eV and atom at the Fermi level.", "The resistivity times λ is 12.2 × 10⁻¹⁶ Ω m² in the ab plane and 23.1 along c, with a harmonic mean of 14.5."]}, "run_times": {"this_property": ["r²SCAN single point with band energies, 3 runs (4 atoms, 675 k-points): from 6 s (bands at 94 k-points) to 10 s (bands at 320 k-points) on 4 vCPUs (AMD EPYC), summing to 25 s.", "BoltzTraP2, band interpolation and Boltzmann transport, 2 runs (4 atoms, 3 bands): 4 s (94 irreducible k-points) and 4 s (264 irreducible k-points) on 4 vCPUs (AMD EPYC).", "Together these used 2.2 vCPU-minutes."]}}